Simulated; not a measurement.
{"formula": "Sc5Ir4Pt", "space_group": "P4/mmm", "property": "orbital make-up of the electronic states", "method": {"name": "r²SCAN, with Löwdin's projections of the states", "program": "our DFT code", "known_error": "In our tests on 61 crystals, our DFT code and VASP agreed within 0.05 eV on a centre and 1 point on a share nine times in ten, but another choice of orbitals often changes a share by 10 to 60% of itself, and typically moves a centre by 0.1 eV, or by 0.3 for an early metal's d and 0.7 for a metal's p."}, "notes": ["Our DFT code projects the states on free atoms' orbitals, made orthogonal by Löwdin's method, and our own script averages over energy, so counts and shares are approximate.", "A shell's centre is the mean energy of the middle 80% of its filled states, over all its element's atoms, and its marks are the means around their 10% and 90% points. Its count includes its share of the bonds, so a formally empty shell has one too.", "Energies are from the Fermi level, and states are counted down to −12 eV, or −17 for Sc 3d. A shell may have gaps between its marks, so its centre is a mean and needn't be a level. Weight in a distant band can pull a mark far out, and the centre too.", "Densities of states are of both spins, and are converged to about 5%, except beside narrow peaks and in dips. Those at the Fermi level are averaged over about 0.1 eV, so beside a steep edge they take in its tail.", "The rest of the states lies in shells that aren't named, such as most elements' outer s, or in no orbital, as between the atoms. Most metals' empty p shells aren't projected on, so their neighbours' counts and shares take in part of that weight.", "The d shell of Sc is wide enough to take in part of the neighbours' states, so its weight in the filled states and at the Fermi level can be too high.", "These states are calculated without spin–orbit coupling, which would split Ir 5d and Pt 5d."], "structure": {"cell": {"a": 3.171, "c": 16.713}, "sites": [["Sc", "1a", 0, 0, 0], ["Sc", "2g", 0, 0, 0.1972], ["Sc", "2g", 0, 0, 0.3956], ["Ir", "2h", 0.5, 0.5, 0.0988], ["Ir", "2h", 0.5, 0.5, 0.2975], ["Pt", "1d", 0.5, 0.5, 0.5]], "relaxed_in": "r²SCAN", "starting_structure": "a calculated one from the Alexandria database"}, "values": {"filled_shells": {"Sc 3d": {"electrons_per_atom": 1.9, "centre_eV": -3.01, "lower_mark_eV": -5.0, "upper_mark_eV": -0.9}, "Ir 5d": {"electrons_per_atom": 8.1, "centre_eV": -3.03, "lower_mark_eV": -4.5, "upper_mark_eV": -1.7}, "Pt 5d": {"electrons_per_atom": 9.1, "centre_eV": -3.88, "lower_mark_eV": -5.1, "upper_mark_eV": -2.3}}, "states_at_the_fermi_level_per_eV_per_atom": 0.29, "mean_states_per_eV_per_atom_in_ranges_from_the_fermi_level": {"−1.5 to 0 eV": 0.37, "−0.3 to 0 eV": 0.3, "0 to 0.3 eV": 0.32, "0 to 1.5 eV": 0.65}, "shares_at_the_fermi_level_percent": {"Sc 3d": 33, "Ir 5d": 28, "Pt 5d": 9, "the rest": 30}, "states_at_the_fermi_level_per_eV_per_atom_of_its_element": {"Sc 3d": 0.19, "Ir 5d": 0.2, "Pt 5d": 0.26}}, "ground_state": {"method": "r²SCAN", "program": "our DFT code", "energy_above_hull_meV_per_atom": 8, "magnetic_order": "none"}, "notes_on_the_results": {"notes": ["Within 1.5 eV of the Fermi level the density of states, per eV and atom and averaged over about 0.1 eV, is highest (1.11) at the upper end of that range. Within 1.5 eV of the Fermi level it is lowest (0.25) at −0.50 eV."]}, "run_times": {"this_property": ["Our DFT code, r²SCAN single point with density of states (10 atoms, 363 k-points, 1,764-point k-mesh for the density of states): 20 s on 16 vCPUs (AMD EPYC)."]}}